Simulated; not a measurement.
{"formula": "Ta2Ni3Se8", "space_group": "Pbam", "property": "band gap", "method": {"name": "HSE06, without phonons or spin–orbit coupling, but for the values that name the coupling", "program": "dft", "known_error": "In our tests on eight compounds of Cr, Fe, Co or Ni without moments, HSE06's gap was always wider than the measured one, by 0.5 to 2.3 eV, about as much as it lay above plain r²SCAN's."}, "notes": ["HSE06's band edges were sought on its k-mesh, at points where the ground state's bands lie at or near their edges, and where its own levels pointed to a narrower gap. So a place that symmetry doesn't fix is usually taken from those bands, and is only rough.", "The change that spin–orbit coupling makes to the gap is from HSE06 made self-consistent with it.", "Coordinates of k are in the reciprocal axes of the conventional cell."], "values": {"band_gap_eV": 0.85, "gap_type": "indirect", "valence_top_at": "near k = (0.4, 0.04, 0.08)", "conduction_bottom_at": "Γ", "least_direct_gap_eV": 1.07, "least_direct_gap_at": "Γ", "band_gap_with_spin_orbit_eV": 0.86, "least_direct_gap_with_spin_orbit_eV": 1.03}, "structure": {"cell": {"a": 10.811, "b": 14.972, "c": 3.47}, "sites": [["Ni", "2a", 0, 0, 0], ["Ni", "4g", 0.1502, 0.2718, 0], ["Ta", "4h", 0.19, 0.8743, 0.5], ["Se", "4g", 0.0145, 0.8445, 0], ["Se", "4g", 0.2145, 0.0013, 0], ["Se", "4h", 0.075, 0.3638, 0.5], ["Se", "4h", 0.2308, 0.7081, 0.5]], "relaxed_in": "r²SCAN", "starting_structure": "a calculated one from the Materials Project"}, "ground_state": {"method": "r²SCAN", "program": "dft", "energy_above_hull_meV_per_atom": 0, "band_gap_eV": 0.55, "band_gap_with_spin_orbit_eV": 0.56, "magnetic_order": "none"}, "notes_on_the_results": {"notes": ["At their nearest, the two edges' k-points lie 0.28 Å⁻¹ apart."]}, "run_times": {"this_property": ["HSE06 single point with band energies (26 atoms, 32 k-points, bands at 9 k-points): 79 s on 32 vCPUs (AMD EPYC).", "HSE06 single point with band energies (26 atoms, 10 k-points, bands at 1 k-point): 43 s on 16 vCPUs (AMD EPYC).", "HSE06 single point (26 atoms, 32 k-points): 6.5 min on 32 vCPUs (AMD EPYC).", "HSE06+SOC single point with band energies (26 atoms, 10 k-points, bands at 1 k-point): 15 min on 8 vCPUs (AMD EPYC).", "Together these used 6.3 vCPU-hours."]}}